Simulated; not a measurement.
{"formula": "ZrPt2Zn2", "space_group": "P2_1/m", "property": "Bader charges", "method": {"name": "r²SCAN, with Bader's analysis of the density", "program": "our DFT code", "known_error": "In our tests on over 100 crystals, our DFT code's and VASP's mean charges of an element differed by 0.01 e in the median, and by about 0.3 e at most, in perchlorates, where our DFT code's match a calculation with all the electrons."}, "notes": ["Sites are numbered by element in the order of the structure's list, and are given only where an element's atoms differ by 0.05 e or more.", "A Bader charge is not an oxidation state: in a salt it's usually smaller, and in an alloy it also counts how the atoms share the space.", "Our own script averages the atoms' charges, and gives any maximum of the density on a bond between two like atoms of a non-metal or metalloid to those atoms.", "Electrons between the atoms, as in an electride, count as an atom's unless the density has a maximum there.", "The values leave out spin–orbit coupling."], "values": {"mean_charges_e": {"Zr": 1.79, "Pt": -1.18, "Zn": 0.28}, "charges_of_unlike_sites_e": {"Pt1": -1.24, "Pt2": -1.12}, "mean_basin_volumes_Å3": {"Zr": 12.4, "Pt": 20.8, "Zn": 12.6}}, "structure": {"cell": {"a": 4.835, "b": 4.675, "c": 7.302, "beta": 106.33}, "sites": [["Zr", "2e", 0.0763, 0.25, 0.3052], ["Pt", "2e", 0.6652, 0.25, 0.4801], ["Pt", "2e", 0.8729, 0.25, 0.8982], ["Zn", "2e", 0.3099, 0.25, 0.7129], ["Zn", "2e", 0.4618, 0.25, 0.082]], "relaxed_in": "r²SCAN", "starting_structure": "a calculated one from the Alexandria database"}, "ground_state": {"method": "r²SCAN", "program": "our DFT code", "energy_above_hull_meV_per_atom": 26, "magnetic_order": "none"}, "run_times": {"this_property": ["Our DFT code, r²SCAN single point with Bader charges (10 atoms, 560 k-points): 18 s on 16 vCPUs (AMD EPYC)."]}}